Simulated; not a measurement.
{"formula": "SrHfO3", "space_group": "Imma", "property": "elastic stiffness", "method": {"name": "r²SCAN, from the stresses under strains of about 1% with the atoms relaxed, at 0 K", "program": "dft", "known_error": "In our tests of r²SCAN on semiconductors and insulators without moments, the bulk modulus was typically 6% from the measured one (167 crystals), and the shear modulus 4%, mostly too high (57)."}, "notes": ["The constants are the independent ones, in Voigt's notation, with x along a and y in the plane of a and b.", "The first three moduli are a polycrystal's, as Hill's means of Reuss's and Voigt's bounds, and they give the sound speeds and the Debye temperature. The hydrostatic bulk modulus is a single crystal's, in the limit of zero pressure. The minimum conductivity is Cahill's estimate of what vibrations alone would carry in the same solid fully disordered, at high temperature, and isn't the crystal's.", "An elastically stable crystal can still have unstable vibrations.", "The values leave out spin–orbit coupling.", "The remaining notes are on the crystal's structure and ground state.", "The gap in r²SCAN is typically 20 to 30% too narrow, by our tests."], "structure": {"cell": {"a": 5.791, "b": 8.135, "c": 5.809}, "sites": [["Sr", "4e", 0, 0.25, 0.4912], ["Hf", "4a", 0, 0, 0], ["O", "4e", 0, 0.25, 0.9233], ["O", "8g", 0.25, 0.0417, 0.25]], "relaxed_in": "r²SCAN", "starting_structure": "a calculated one from the Materials Project"}, "values": {"bulk_modulus_GPa": 167, "shear_modulus_GPa": 89.4, "young_modulus_GPa": 228, "poisson_ratio": 0.27, "elastically_stable": true, "elastic_constants_GPa": {"C11": 299, "C12": 71.6, "C13": 120, "C22": 311, "C23": 93.1, "C33": 333, "C44": 88.1, "C55": 66.7, "C66": 81.9}, "density_g_per_cm3": 7.63, "hydrostatic_bulk_modulus_GPa": 167, "bulk_modulus_bounds_GPa": [167, 168], "shear_modulus_bounds_GPa": [87.6, 91.2], "universal_anisotropy_index": 0.22, "bulk_over_shear_modulus": 1.87, "young_moduli_along_x_y_z_GPa": [250, 279, 271], "linear_compressibilities_along_x_y_z_per_TPa": [2.17, 2.24, 1.59], "longitudinal_sound_speed_km_per_s": 6.13, "transverse_sound_speed_km_per_s": 3.42, "mean_sound_speed_km_per_s": 3.81, "debye_temperature_K": 475, "minimum_lattice_thermal_conductivity_W_per_m_K": 1.3}, "measured": ["Measured on SrHfO3 (orthorhombic perovskite, Pnma): Debye temperature 490 K (ceramic, from elastic constants, 91% dense, ultrasonic pulse-echo).", "Measured on SrHfO3 (Pnma): Young's modulus 219.8 GPa (polycrystal).", "Measured on SrHfO3 (perovskite, Pnma): Young's modulus 194 GPa.", "Measured on SrHfO3 (perovskite): density 7.74 g/cm³ (from unit-cell volume).", "Measured on SrHfO3 (orthorhombic perovskite, Pnma): density 7.6 g/cm³.", "Measured on SrHfO3 (orthorhombic perovskite, Pnma): longitudinal speed of sound 6118 m/s (ceramic, 298 K, 91% dense, ultrasonic pulse-echo).", "Measured on SrHfO3 (orthorhombic perovskite, Pnma): shear modulus 87.9 GPa (ceramic, 298 K, 91% dense, ultrasonic pulse-echo).", "Measured on SrHfO3 (orthorhombic perovskite, Pnma): transverse speed of sound 3531 m/s (ceramic, 298 K, 91% dense, ultrasonic pulse-echo)."], "ground_state": {"method": "r²SCAN", "program": "dft", "energy_above_hull_meV_per_atom": 0, "magnetic_order": "none"}, "run_times": {"this_property": ["r²SCAN relaxation in a fixed cell for the elastic constants, 6 runs (10 atoms, 5×5×5 k-mesh): from 8 s (5 steps) to 11 s (4 steps) on 16 vCPUs (AMD EPYC), summing to 57 s.", "r²SCAN relaxation in a fixed cell for the elastic constants (10 atoms, 5×5×5 k-mesh, 3 steps): 15 s on 4 vCPUs (AMD EPYC).", "Together these used 16 vCPU-minutes."]}}